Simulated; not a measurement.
{"formula": "BaRhZn2Ge", "space_group": "P4/mmm", "property": "optical response and colour of a metal", "method": {"name": "r²SCAN", "program": "dft", "known_error": "In our tests on 21 metals, its reflectance near 633 nm missed the measured one by 4 percentage points in the median, but by 19 to 28 in copper, TiN and AuAl₂, and in an earlier test by 38 in VN."}, "notes": ["The spectrum is that of independent particles, without local fields or spin–orbit coupling. The free electrons' damping isn't calculated, but taken as 0.1 eV. The transitions between bands are smeared by 0.1 eV, and their lifetimes, which would smooth peaks and dips, are left out.", "A reflectance is a flat surface's at normal incidence, and the colour is that of its mirror reflection in daylight. They and ε are means over polarisations. The film is free-standing and has that mean ε, and the sunlight is AM1.5G. The sphere is far smaller than the wavelength, and a value for a range is a mean over photon energy.", "The lowest plasmon is taken as the first energy at which ε₁ rises through zero with an ε₂ under 2, or under 5 if that zero is sharp. The strongest peak of energy loss can lie far higher. Over 8 eV ε₁ often grazes zero, so the plasmon can be many eV wide, and another zero could have counted. Its energy hasn't been tested against measurement."], "structure": {"cell": {"a": 4.879, "c": 4.736}, "sites": [["Ba", "1a", 0, 0, 0], ["Rh", "1d", 0.5, 0.5, 0.5], ["Zn", "2e", 0, 0.5, 0.5], ["Ge", "1c", 0.5, 0.5, 0]], "relaxed_in": "r²SCAN", "starting_structure": "a calculated one from the Alexandria database"}, "values": {"unscreened_plasma_energy_of_free_electrons_eV": 3.34, "least_unscreened_plasma_energy_over_polarisations_eV": 3.02, "polarisation_of_plasmon_and_onset": "along c", "lowest_plasmon_eV": 12.19, "interband_onset_eV": null, "reflectance_percent": {"450 nm": 47, "550 nm": 43, "633 nm": 42, "650 nm": 42}, "permittivity_at_633_nm": {"ε1": 8.4, "ε2": 14}, "interband_ε2": {"0.5 eV": 5.6, "0.75 eV": 9.3, "1 eV": 11, "1.25 eV": 13, "1.5 eV": 15, "2 eV": 14, "3 eV": 17, "5 eV": 5.9}, "colour_CIELAB": {"L*": 72, "a*": 0, "b*": -4, "C*": 5}, "sunlight_absorbed_by_an_opaque_piece_percent": 56, "daylight_through_a_10_nm_film_percent": 29, "width_of_hyperbolic_range_eV": 0.0, "absorption_of_a_small_sphere_in_water_um2_per_um3": {"400 to 700 nm": 12, "700 to 1350 nm": 5.7}, "mean_interband_ε2_from_800_to_2500_nm": 11}, "ground_state": {"method": "r²SCAN", "program": "dft", "energy_above_hull_meV_per_atom": 130, "magnetic_order": "none"}, "notes_on_the_results": {"notes": ["The free electrons' plasma energy is 3.34 eV (3.0 across c and 3.9 along c). The plasmon is given for light polarised along c, where the crystal conducts best. That polarisation's ε₁ first rises through zero at 0.78 eV, but with an ε₂ of 20 that is too damped to count as a plasmon. The lowest zero that is sharp, or has little loss, is the plasmon at 12.19 eV.", "Up to 8 eV, the mean ε₂ of the transitions between bands has a local peak of 17 at 2.9 eV. For light polarised along c, the ε₂ of the transitions between bands is already over 1 at 0.3 eV, the lowest energy that is looked at, so no onset is given. A clear window, in which it stays under 1 just above the plasmon, is looked for only where the plasmon lies under 5 eV.", "At 633 nm, depending on the polarisation, it reflects 39% across c and 47% along c, a contrast of 7 points by the unrounded values.", "Between 0.5 and 5 eV, a small sphere of it in water absorbs with its most prominent peak at 0.67 eV, where its cross-section for each volume is 6.7 μm² per μm³ and ε is −1.9 + 8.5i for the polarisation that absorbs most. By 5 eV that cross-section has risen further, to 76. The sphere's plasmon needs ε₁ near −3.5 and a small ε₂.", "From 3.65 eV to 4.33 eV, ε₁ is negative for one polarisation and positive for another, and that is the widest of several such stretches. But to count as hyperbolic it has to be larger in size than ε₂ in both, and no such range is 0.05 eV wide. Within that stretch it comes nearest at 3.80 eV, where ε is 0.70 + 8.3i across c and −2.9 + 11i along c."]}, "run_times": {"this_property": ["r²SCAN single point with independent-particle optics (5 atoms, 588 k-points, 294-point k-mesh for the optics, 76 bands, k·p interpolation between the k-points): 48 s on 4 vCPUs (Intel Xeon)."]}}